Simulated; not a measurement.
{"series": "XPS lines: Impurities in place of O at interface 1, in a stack of amorphous HfO₂ between TiN(001) electrodes, by the element", "what_changes": "the element. The atom with the hole differs too, as each member says", "about": "These values are gathered from the members' own records, and the series may have further members that aren't given here. A pair of members is compared in the methods that have both. The methods disagree on it if two put it in opposite orders, each by more than any stated margin, and it's otherwise too close to tell if one is within that margin. Signs are counted likewise. A percentage is null where the mean size is within the margin. Agreement between methods doesn't show that they're right.", "quantities": [{"quantity": "the change that the defect makes in an atom's Hf 4f binding energy, in eV", "methods_and_checks": ["XPS binding energies by ΔSCF in VASP 6.6.1, with plane waves to 420 eV and PAW potentials, in the meta-GGA r²SCAN, the meta-GGA LAK and the GGA PBEsol, each self-consistent. A binding energy is the total energy with one core electron taken from one atom, less the ground state's, with the atoms held. The valence electrons relax about the hole. The hole is spherical and has no spin, and the other core electrons are frozen, so there are no multiplets, spin–orbit splittings, satellites or widths. The structures were relaxed beforehand in our DFT code's r²SCAN. The runs have the one k-point (¼, ¼, 0), 0.2 eV of Gaussian smearing and no spin. The electron goes to the Fermi level, so the cell stays neutral. The hole's periodic images are removed by this study's own model of a Gaussian charge between grounded plates, with the oxide's calculated optical permittivity. The metal's electrons screen the hole, partly on its own atom, whose gain is counted in the bands within about 1 eV of the Fermi level. Holes are made only in the metal and within about 5.5 Å of it, since in so small a cell a further one and its images can pull the oxide's conduction band down to the Fermi level. The defect has the lowest form that a search found near its site, from starts that were built by rule or proposed by learned potentials. It's named as it was built, and its bonds show what it became. Only a few of the added and near atoms have a hole. Most near ones were picked for a bond to an added atom or for the largest change of their potential in our DFT code, so they aren't typical. The Fermi level sets its charge. Its own images are removed by that model too, with the static permittivity and a charge that is fitted to the far atoms' levels. Each binding energy is calculated as a difference from the same line in a gas. A shift uses no measured value. Against measurements, this study's HSE06 values (r²SCAN's at metals) were off on average by 0.32 eV (28.4%) in 55 shifts of atoms at interfaces or defects (with the right sign in 50 of the 51 of 0.3 eV or more), 0.33 eV (12.1%) in 16 shifts between layers (with the right sign in 16 of the 16 of 0.3 eV or more) and 0.42 eV (42% of a typical shift of 1 eV) in 38 lines counted from another element's or from a metal's Fermi level. Our marks are 25% with nine right signs in ten for each of the first two groups, and 0.5 eV for the third. By those, the first misses. Without GeO₂'s values, whose miss led us to change Ge's PAW file, the first group was 0.29 eV (26.6%) off, and the first misses. 49 more measured values have no calculated one. A measured peak's assignment to a bonding is itself often inferred, and some were measured on another shell, as Ga's and Ge's 3d. As a test of the frozen core, HSE06's shifts between gas molecules were set against all-electron ΔSCF in PySCF: Hf 4f was, on average over 3 shifts, 0.29 eV (21%) too large. Each value is one atom's, in one small model, and atoms of one bonding differ by a few tenths of an eV in a glass. The core is frozen but for the hole."], "members": [{"member": "F in place of O (built at O150), 2.0 Å into the amorphous HfO₂ from the electrode's outer plane at interface 1: Hf281, bonded to the added F, with bonds to six O, one F and one N", "note": "In r²SCAN, LAK and PBEsol the hole on Hf281 with the defect takes much of an electron from the metal, so its line is a well-screened state's, up to about 1 eV under the poorly screened one. In r²SCAN and LAK the hole on Hf281 in the clean stack takes much of an electron from the metal, so its line is a well-screened state's, up to about 1 eV under the poorly screened one.", "r²SCAN": 0.25, "LAK": 0.23, "PBEsol": 0.27}, {"member": "N in place of O (built at O150), 2.4 Å into the amorphous HfO₂ from the electrode's outer plane at interface 1: Hf281, bonded to the added N, with bonds to four O and two N", "note": "With the defect, 31 bonds beyond the defect's own atoms have formed or broken, so the changes include a rearrangement of the stack. In r²SCAN, LAK and PBEsol the hole on Hf281 with the defect takes much of an electron from the metal, so its line is a well-screened state's, up to about 1 eV under the poorly screened one. In r²SCAN and LAK the hole on Hf281 in the clean stack takes much of an electron from the metal, so its line is a well-screened state's, up to about 1 eV under the poorly screened one.", "r²SCAN": -1.66, "LAK": -1.68, "PBEsol": -1.53}], "agreement": {"margin": 0.1, "all methods": {"on_each_member's_sign": {"agree": 2, "disagree": 0}, "on_each_pair's_order": {"agree": 1, "disagree": 0}}, "LAK against r²SCAN": {"on_each_member's_sign": {"agree": 2, "disagree": 0}, "on_each_pair's_order": {"agree": 1, "disagree": 0}, "mean_difference": -0.02, "mean_absolute_difference_as_percent_of_the_mean_size": 2.1, "mean_absolute_difference_in_changes_between_members_as_percent_of_their_mean_size": 0.0}, "PBEsol against r²SCAN": {"on_each_member's_sign": {"agree": 2, "disagree": 0}, "on_each_pair's_order": {"agree": 1, "disagree": 0}, "mean_difference": 0.075, "mean_absolute_difference_as_percent_of_the_mean_size": 7.9, "mean_absolute_difference_in_changes_between_members_as_percent_of_their_mean_size": 5.8}}}, {"quantity": "the change that the defect makes in an atom's O 1s binding energy, in eV", "methods_and_checks": ["XPS binding energies by ΔSCF in VASP 6.6.1, with plane waves to 420 eV and PAW potentials, in the meta-GGA r²SCAN, the meta-GGA LAK and the GGA PBEsol, each self-consistent. A binding energy is the total energy with one core electron taken from one atom, less the ground state's, with the atoms held. The valence electrons relax about the hole. The hole is spherical and has no spin, and the other core electrons are frozen, so there are no multiplets, spin–orbit splittings, satellites or widths. The structures were relaxed beforehand in our DFT code's r²SCAN. The runs have the one k-point (¼, ¼, 0), 0.2 eV of Gaussian smearing and no spin. The electron goes to the Fermi level, so the cell stays neutral. The hole's periodic images are removed by this study's own model of a Gaussian charge between grounded plates, with the oxide's calculated optical permittivity. The metal's electrons screen the hole, partly on its own atom, whose gain is counted in the bands within about 1 eV of the Fermi level. Holes are made only in the metal and within about 5.5 Å of it, since in so small a cell a further one and its images can pull the oxide's conduction band down to the Fermi level. The defect has the lowest form that a search found near its site, from starts that were built by rule or proposed by learned potentials. It's named as it was built, and its bonds show what it became. Only a few of the added and near atoms have a hole. Most near ones were picked for a bond to an added atom or for the largest change of their potential in our DFT code, so they aren't typical. The Fermi level sets its charge. Its own images are removed by that model too, with the static permittivity and a charge that is fitted to the far atoms' levels. Each binding energy is calculated as a difference from the same line in a gas, and put on an absolute scale by the measured O 1s at 539.9 eV in H₂O (as given in Huang, J. Chem. Theory Comput., 20, 7990, 2024). A shift uses no measured value. Against measurements, this study's HSE06 values (r²SCAN's at metals) were off on average by 0.32 eV (28.4%) in 55 shifts of atoms at interfaces or defects (with the right sign in 50 of the 51 of 0.3 eV or more), 0.33 eV (12.1%) in 16 shifts between layers (with the right sign in 16 of the 16 of 0.3 eV or more) and 0.42 eV (42% of a typical shift of 1 eV) in 38 lines counted from another element's or from a metal's Fermi level. Our marks are 25% with nine right signs in ten for each of the first two groups, and 0.5 eV for the third. By those, the first misses. Without GeO₂'s values, whose miss led us to change Ge's PAW file, the first group was 0.29 eV (26.6%) off, and the first misses. 49 more measured values have no calculated one. A measured peak's assignment to a bonding is itself often inferred, and some were measured on another shell, as Ga's and Ge's 3d. Of the shifts in the first two groups, O's 12 were 0.50 eV (32.1%) off. As a test of the frozen core, HSE06's shifts between gas molecules were set against all-electron ΔSCF in PySCF: O 1s was, on average over 15 shifts, 0.02 eV (1%) off. Each value is one atom's, in one small model, and atoms of one bonding differ by a few tenths of an eV in a glass. The core is frozen but for the hole."], "members": [{"member": "F in place of O (built at O150), 2.0 Å into the amorphous HfO₂ from the electrode's outer plane at interface 1: O153, 2.6 Å from the defect's centre, with bonds to two Hf", "r²SCAN": 0.19, "LAK": 0.2, "PBEsol": 0.18}, {"member": "N in place of O (built at O150), 2.4 Å into the amorphous HfO₂ from the electrode's outer plane at interface 1: O153, 3.4 Å from the defect's centre, with bonds to three Hf", "note": "With the defect, 31 bonds beyond the defect's own atoms have formed or broken, so the changes include a rearrangement of the stack.", "r²SCAN": 0.52, "LAK": 0.51, "PBEsol": 0.5}], "agreement": {"margin": 0.1, "all methods": {"on_each_member's_sign": {"agree": 2, "disagree": 0}, "on_each_pair's_order": {"agree": 1, "disagree": 0}}, "LAK against r²SCAN": {"on_each_member's_sign": {"agree": 2, "disagree": 0}, "on_each_pair's_order": {"agree": 1, "disagree": 0}, "mean_difference": 0.0, "mean_absolute_difference_as_percent_of_the_mean_size": 2.8, "mean_absolute_difference_in_changes_between_members_as_percent_of_their_mean_size": 6.1}, "PBEsol against r²SCAN": {"on_each_member's_sign": {"agree": 2, "disagree": 0}, "on_each_pair's_order": {"agree": 1, "disagree": 0}, "mean_difference": -0.015, "mean_absolute_difference_as_percent_of_the_mean_size": 4.2, "mean_absolute_difference_in_changes_between_members_as_percent_of_their_mean_size": 3.0}}}, {"quantity": "the change that the defect makes in an atom's Ti 2p binding energy, in eV", "methods_and_checks": ["XPS binding energies by ΔSCF in VASP 6.6.1, with plane waves to 420 eV and PAW potentials, in the meta-GGA r²SCAN, the meta-GGA LAK and the GGA PBEsol, each self-consistent. A binding energy is the total energy with one core electron taken from one atom, less the ground state's, with the atoms held. The valence electrons relax about the hole. The hole is spherical and has no spin, and the other core electrons are frozen, so there are no multiplets, spin–orbit splittings, satellites or widths. The structures were relaxed beforehand in our DFT code's r²SCAN. The runs have the one k-point (¼, ¼, 0), 0.2 eV of Gaussian smearing and no spin. The electron goes to the Fermi level, so the cell stays neutral. The hole's periodic images are removed by this study's own model of a Gaussian charge between grounded plates, with the oxide's calculated optical permittivity. The metal's electrons screen the hole, partly on its own atom, whose gain is counted in the bands within about 1 eV of the Fermi level. Holes are made only in the metal and within about 5.5 Å of it, since in so small a cell a further one and its images can pull the oxide's conduction band down to the Fermi level. The defect has the lowest form that a search found near its site, from starts that were built by rule or proposed by learned potentials. It's named as it was built, and its bonds show what it became. Only a few of the added and near atoms have a hole. Most near ones were picked for a bond to an added atom or for the largest change of their potential in our DFT code, so they aren't typical. The Fermi level sets its charge. Its own images are removed by that model too, with the static permittivity and a charge that is fitted to the far atoms' levels. Each binding energy is calculated as a difference from the same line in a gas, and put on an absolute scale by the measured Ti 2p₃/₂ at 465.4 eV in TiCl₄ (as given in Kahk, Faraday Discuss., 236, 364, 2022). A shift uses no measured value. Against measurements, this study's HSE06 values (r²SCAN's at metals) were off on average by 0.32 eV (28.4%) in 55 shifts of atoms at interfaces or defects (with the right sign in 50 of the 51 of 0.3 eV or more), 0.33 eV (12.1%) in 16 shifts between layers (with the right sign in 16 of the 16 of 0.3 eV or more) and 0.42 eV (42% of a typical shift of 1 eV) in 38 lines counted from another element's or from a metal's Fermi level. Our marks are 25% with nine right signs in ten for each of the first two groups, and 0.5 eV for the third. By those, the first misses. Without GeO₂'s values, whose miss led us to change Ge's PAW file, the first group was 0.29 eV (26.6%) off, and the first misses. 49 more measured values have no calculated one. A measured peak's assignment to a bonding is itself often inferred, and some were measured on another shell, as Ga's and Ge's 3d. As a test of the frozen core, HSE06's shifts between gas molecules were set against all-electron ΔSCF in PySCF: Ti 2p was, in one shift, 0.29 eV (7%) too large. Each value is one atom's, in one small model, and atoms of one bonding differ by a few tenths of an eV in a glass. The core is frozen but for the hole."], "members": [{"member": "F in place of O (built at O150), 2.0 Å into the amorphous HfO₂ from the electrode's outer plane at interface 1: Ti117, bonded to the added F, with bonds to five N and one F", "r²SCAN": -0.2, "LAK": -0.21, "PBEsol": -0.16}, {"member": "N in place of O (built at O150), 2.4 Å into the amorphous HfO₂ from the electrode's outer plane at interface 1: Ti117, bonded to the added N, with bonds to six N", "note": "With the defect, 31 bonds beyond the defect's own atoms have formed or broken, so the changes include a rearrangement of the stack.", "r²SCAN": -0.12, "LAK": -0.12, "PBEsol": -0.08}], "agreement": {"margin": 0.1, "all methods": {"on_each_member's_sign": {"agree": 1, "disagree": 0, "too_close_to_tell": 1}, "on_each_pair's_order": {"agree": 0, "disagree": 0, "too_close_to_tell": 1}}, "LAK against r²SCAN": {"on_each_member's_sign": {"agree": 2, "disagree": 0}, "on_each_pair's_order": {"agree": 0, "disagree": 0, "too_close_to_tell": 1}, "mean_difference": -0.005, "mean_absolute_difference_as_percent_of_the_mean_size": 3.1, "mean_absolute_difference_in_changes_between_members_as_percent_of_their_mean_size": null}, "PBEsol against r²SCAN": {"on_each_member's_sign": {"agree": 1, "disagree": 0, "too_close_to_tell": 1}, "on_each_pair's_order": {"agree": 0, "disagree": 0, "too_close_to_tell": 1}, "mean_difference": 0.04, "mean_absolute_difference_as_percent_of_the_mean_size": 25.0, "mean_absolute_difference_in_changes_between_members_as_percent_of_their_mean_size": null}}}]}